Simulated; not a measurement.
{"series": "Ions by the loss of L from GaMe2L (L neutral), in the gas", "what_changes": "the ligand L", "about": "These values are gathered from the members' own records, and the series may have further members that aren't given here. A pair of members is compared in the methods that have both. The methods disagree on it if two put it in opposite orders, each by more than any stated margin, and it's otherwise too close to tell if one is within that margin. Signs are counted likewise. A percentage is null where the mean size is within the margin. Agreement between methods doesn't show that they're right.", "quantities": [{"quantity": "the threshold at 0 K of dissociative ionisation, in eV", "methods_and_checks": ["A threshold is the least energy that an electron has to bring for the parts at rest, with no barrier or resonance calculated, and a negative one means that the step gives out energy. Single points in PySCF, in a triple-zeta basis with diffuse functions (quadruple zeta for CCSD(T)), on ωB97X-D3(BJ) structures, with a shared spin–orbit shift and, unless the value is vertical, zero-point energy. A member may never have been made. Each ion has the lowest form that any start reached. Other isomers weren't searched for, and may lie lower. The check that follows covers only the members that are marked as within it. On 16 measured thresholds of dissociative ionisation (of halomethanes, three hydrides and three carbonyls), ωB97M-V is off by a mean of 0.25 eV (2.1%), which passes the limit of 3% that was set beforehand, as do its trends."], "members": [{"member": "e⁻ + GaMe2(PH3) → GaMe2⁺ + PH3 + 2 e⁻ (L = PH3, phosphine)", "ωB97M-V": 6.1, "PBE0-D3(BJ)": 6.27, "r²SCAN-D4": 6.4, "B2GP-PLYP-D3(BJ)": 6.19, "CCSD(T)": 6.24}, {"member": "e⁻ + GaMe2(AsH3) → GaMe2⁺ + AsH3 + 2 e⁻ (L = AsH3, arsine)", "ωB97M-V": 6.04, "PBE0-D3(BJ)": 6.18, "r²SCAN-D4": 6.28, "B2GP-PLYP-D3(BJ)": 6.12, "CCSD(T)": 6.16}, {"member": "e⁻ + GaMe2(NH3) → GaMe2⁺ + NH3 + 2 e⁻ (L = NH3, ammine)", "ωB97M-V": 6.41, "PBE0-D3(BJ)": 6.47, "r²SCAN-D4": 6.6, "B2GP-PLYP-D3(BJ)": 6.42, "CCSD(T)": 6.54}, {"member": "e⁻ + GaMe2(NMe3) → GaMe2⁺ + NMe3 + 2 e⁻ (L = NMe3, trimethylamine)", "ωB97M-V": 6.61, "PBE0-D3(BJ)": 6.62, "r²SCAN-D4": 6.78, "B2GP-PLYP-D3(BJ)": 6.67, "CCSD(T)": 6.81}, {"member": "e⁻ + GaMe2(OH2) → GaMe2⁺ + H2O + 2 e⁻ (L = OH2, aqua)", "ωB97M-V": 6.18, "PBE0-D3(BJ)": 6.19, "r²SCAN-D4": 6.34, "B2GP-PLYP-D3(BJ)": 6.16, "CCSD(T)": 6.25}], "agreement": {"margin": 0.05, "all methods": {"on_each_member's_sign": {"agree": 5, "disagree": 0}, "on_each_pair's_order": {"agree": 8, "disagree": 1, "too_close_to_tell": 1}}, "PBE0-D3(BJ) against ωB97M-V": {"on_each_member's_sign": {"agree": 5, "disagree": 0}, "on_each_pair's_order": {"agree": 8, "disagree": 1, "too_close_to_tell": 1}, "mean_difference": 0.078, "mean_absolute_difference_as_percent_of_the_mean_size": 1.2, "mean_absolute_difference_in_changes_between_members_as_percent_of_their_mean_size": 31.0}, "r²SCAN-D4 against ωB97M-V": {"on_each_member's_sign": {"agree": 5, "disagree": 0}, "on_each_pair's_order": {"agree": 9, "disagree": 1}, "mean_difference": 0.212, "mean_absolute_difference_as_percent_of_the_mean_size": 3.4, "mean_absolute_difference_in_changes_between_members_as_percent_of_their_mean_size": 24.1}, "B2GP-PLYP-D3(BJ) against ωB97M-V": {"on_each_member's_sign": {"agree": 5, "disagree": 0}, "on_each_pair's_order": {"agree": 8, "disagree": 0, "too_close_to_tell": 2}, "mean_difference": 0.044, "mean_absolute_difference_as_percent_of_the_mean_size": 0.8, "mean_absolute_difference_in_changes_between_members_as_percent_of_their_mean_size": 20.0}, "CCSD(T) against ωB97M-V": {"on_each_member's_sign": {"agree": 5, "disagree": 0}, "on_each_pair's_order": {"agree": 9, "disagree": 0, "too_close_to_tell": 1}, "mean_difference": 0.132, "mean_absolute_difference_as_percent_of_the_mean_size": 2.1, "mean_absolute_difference_in_changes_between_members_as_percent_of_their_mean_size": 19.3}}}, {"quantity": "the threshold at 0 K of dissociative attachment, with the electron on what remains, in eV", "methods_and_checks": ["A threshold is the least energy that an electron has to bring for the parts at rest, with no barrier or resonance calculated, and a negative one means that the step gives out energy. Single points in PySCF, in a triple-zeta basis with diffuse functions (quadruple zeta for CCSD(T)), on ωB97X-D3(BJ) structures, with a shared spin–orbit shift and, unless the value is vertical, zero-point energy. A member may never have been made. Each ion has the lowest form that any start reached. Other isomers weren't searched for, and may lie lower. Thresholds of attachment aren't checked against measurements."], "members": [{"member": "e⁻ + GaMe2(PH3) → GaMe2⁻ + PH3 (L = PH3, phosphine)", "ωB97M-V": -0.77, "PBE0-D3(BJ)": -0.52, "r²SCAN-D4": -0.49, "B2GP-PLYP-D3(BJ)": -0.62, "CCSD(T)": -0.77}, {"member": "e⁻ + GaMe2(AsH3) → GaMe2⁻ + AsH3 (L = AsH3, arsine)", "ωB97M-V": -0.83, "PBE0-D3(BJ)": -0.62, "r²SCAN-D4": -0.61, "B2GP-PLYP-D3(BJ)": -0.68, "CCSD(T)": -0.85}, {"member": "e⁻ + GaMe2(NH3) → GaMe2⁻ + NH3 (L = NH3, ammine)", "ωB97M-V": -0.45, "PBE0-D3(BJ)": -0.33, "r²SCAN-D4": -0.29, "B2GP-PLYP-D3(BJ)": -0.38, "CCSD(T)": -0.46}, {"member": "e⁻ + GaMe2(NMe3) → GaMe2⁻ + NMe3 (L = NMe3, trimethylamine)", "ωB97M-V": -0.25, "PBE0-D3(BJ)": -0.17, "r²SCAN-D4": -0.11, "B2GP-PLYP-D3(BJ)": -0.13, "CCSD(T)": -0.19}, {"member": "e⁻ + GaMe2(OH2) → GaMe2⁻ + H2O (L = OH2, aqua)", "ωB97M-V": -0.69, "PBE0-D3(BJ)": -0.6, "r²SCAN-D4": -0.55, "B2GP-PLYP-D3(BJ)": -0.65, "CCSD(T)": -0.76}], "agreement": {"margin": 0.05, "all methods": {"on_each_member's_sign": {"agree": 5, "disagree": 0}, "on_each_pair's_order": {"agree": 8, "disagree": 1, "too_close_to_tell": 1}}, "PBE0-D3(BJ) against ωB97M-V": {"on_each_member's_sign": {"agree": 5, "disagree": 0}, "on_each_pair's_order": {"agree": 8, "disagree": 1, "too_close_to_tell": 1}, "mean_difference": 0.15, "mean_absolute_difference_as_percent_of_the_mean_size": 25.1, "mean_absolute_difference_in_changes_between_members_as_percent_of_their_mean_size": 31.1}, "r²SCAN-D4 against ωB97M-V": {"on_each_member's_sign": {"agree": 5, "disagree": 0}, "on_each_pair's_order": {"agree": 9, "disagree": 1}, "mean_difference": 0.188, "mean_absolute_difference_as_percent_of_the_mean_size": 31.4, "mean_absolute_difference_in_changes_between_members_as_percent_of_their_mean_size": 24.3}, "B2GP-PLYP-D3(BJ) against ωB97M-V": {"on_each_member's_sign": {"agree": 5, "disagree": 0}, "on_each_pair's_order": {"agree": 8, "disagree": 0, "too_close_to_tell": 2}, "mean_difference": 0.106, "mean_absolute_difference_as_percent_of_the_mean_size": 17.7, "mean_absolute_difference_in_changes_between_members_as_percent_of_their_mean_size": 20.3}, "CCSD(T) against ωB97M-V": {"on_each_member's_sign": {"agree": 5, "disagree": 0}, "on_each_pair's_order": {"agree": 9, "disagree": 0, "too_close_to_tell": 1}, "mean_difference": -0.008, "mean_absolute_difference_as_percent_of_the_mean_size": 5.4, "mean_absolute_difference_in_changes_between_members_as_percent_of_their_mean_size": 18.9}}}]}